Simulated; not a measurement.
{"material": "amorphous As₃₉Te₃₃Se₂₈", "family": "selector and phase-change alloys", "design": {"base": "Se", "second": "Te", "second_percent": 33, "third": "As", "third_percent": 39, "fourth": null, "fourth_percent": 0}, "nominal_atomic_percent": {"As": 39.0, "Se": 28.0, "Te": 33.0}, "method": "A learned potential (a NEP) cooled 6 melts of about 100 atoms (starting temperature 1200 K) at 0.7 K/ps, under 0.3 GPa, and another, PET-MAD, annealed them. r²SCAN+rVV10 then relaxed each glass's atoms and volume at 0 K. The melts were cooled under a load, which was chosen to bring six trial glasses near their measured densities. So fast a quench leaves more disorder than a real glass has, and the composition may really crystallise or unmix. VASP then calculated the cells in r²SCAN+rVV10 at one k-point, without spin. A cell counts as relaxed if no force is over 0.15 eV/Å. A learned potential proposes how the ions follow a strain or a field, and directions in which it slides are pinned. That can leave one cell's modulus a fifth too high. The moduli are Voigt's averages, an upper bound. Neighbours are counted within 0.4 Å of the sum of their covalent radii but not across four-membered rings, and their means are over the atoms. The mean bond length averages each kind of bond's median. The formation energy is from the elements' crystals and molecules, whose runs had their own cutoff and k-meshes, with no correction. The electrons' responses are plain r²SCAN's. The spectrum is of independent electrons on a finer mesh, with the empty bands raised by HSE06's shift. Tauc's line is fitted where α is 100,000 to 400,000 per cm. The index is at 1550 nm, from that spectrum alone. The index leaves out the defects' absorption, below the Tauc gap or under 0.25 eV in r²SCAN. A nearly gapless cell's index can be a fifth from the others'.", "check_against_measurements": {"summary": "Against measurements on chalcogenide films and glasses, this method's mean error, and its root-mean-square error in a change, were: density 3% low and 4% (32 cases, and 1 with no value); Young's modulus 14% low and 20% (32 cases); index 7% high and 11% (18 cases); dielectric constant κ 4% high and 24% (8 cases, and 2 with no value); Tauc gap 22% low and 29% (27 cases). Over amorphous materials of all sorts, they were 1% high and 2% for 50 bond lengths, and 1% high and 13% for 53 coordination numbers. Between like materials the Tauc gap did no better than predicting no change. There were too few cases to judge dielectric constant κ. No formation energy or thermal conductivity was compared.", "properties": {"density": {"bar": "met", "least_change_taken_as_resolved": "10%"}, "Young's modulus": {"bar": "missed, with an error in a change of 20%, against a bar of 13% and 44% for predicting no change", "least_change_taken_as_resolved": "22%"}, "refractive index": {"bar": "missed, with an error in a change of 11%, against a bar of 3.5% and 22% for predicting no change", "least_change_taken_as_resolved": "13%"}, "mean bond length": {"bar": "missed, with an error in a change of 2.7% among films, against a bar of 2% and 22% for predicting no change", "least_change_taken_as_resolved": "4%"}, "mean coordination number": {"bar": "missed, with an error in a change of 13% (15% among films), against a bar of 10% and 69% for predicting no change", "least_change_taken_as_resolved": "17%"}}, "failed": {"Tauc gap, between like materials": "an error in a change of 29%, against a bar of 9% and 24% for predicting no change"}}, "remarks": ["Tauc's line is fitted to the cells' mean r²SCAN spectrum of independent electrons, raised by that much, where α is 100,000 to 400,000 cm⁻¹."], "density_g_per_cm3": {"mean": 4.996, "standard_error": 0.025, "cells": 6}, "youngs_modulus_gpa": {"mean": 18.627, "standard_error": 0.443, "cells": 6}, "refractive_index": {"mean": 3.673, "standard_error": 0.052, "cells": 4}, "tauc_gap_ev": {"mean": 0.964, "standard_error": 0.044, "cells": 4}, "mean_coordination": {"mean": 2.423, "standard_error": 0.013, "cells": 6}, "mean_bond_length_angstrom": {"mean": 2.555, "standard_error": 0.002, "cells": 6}, "formation_energy_ev_per_atom": {"mean": 0.047, "standard_error": 0.002, "cells": 6}, "reuss_lower_bound_on_youngs_modulus_gpa": 17.332, "neighbours": {"As": {"As": {"number": 0.752, "median_distance_angstrom": 2.508}, "Se": {"number": 1.333, "median_distance_angstrom": 2.426}, "Te": {"number": 0.923, "median_distance_angstrom": 2.652}}, "Se": {"As": {"number": 1.857, "median_distance_angstrom": 2.426}, "Te": {"number": 0.107, "median_distance_angstrom": 2.632}}, "Te": {"As": {"number": 1.091, "median_distance_angstrom": 2.652}, "Se": {"number": 0.091, "median_distance_angstrom": 2.632}, "Te": {"number": 0.929, "median_distance_angstrom": 2.795}}}, "spectrum": {"note": "Near and below the gap it includes the defect states that so fast a quench leaves.", "photon_energy_ev": [0.5, 1.0, 1.5, 2.0, 2.5, 3.0, 3.5, 4.0], "epsilon_2": [12.834, 2.356, 4.298, 9.747, 12.613, 13.292, 13.035, 11.88]}, "notes_on_the_results": {"remarks": ["Cell 2 gave no response to a field. Its gap in r²SCAN is under 0.25 eV, which is too narrow for a finite field.", "Cell 3 gave no response to a field. Its gap in r²SCAN is under 0.25 eV, which is too narrow for a finite field.", "Cell 4 gave no response to a field. Its gap in r²SCAN is under 0.25 eV, which is too narrow for a finite field.", "HSE06's highest filled and lowest empty levels at Γ, which may be a defect's, lie 0.93, 0.47, 0.38, 0.41 eV apart in the cells. It puts the six levels on each side of the gap 0.36 eV further apart, on average, than r²SCAN does.", "The cells' own indices are 3.763, 3.652, 3.741, 3.532, and those cells' mean density is 5.004 g/cm³."]}, "run_times": ["melt and quench on a learned NEP in LAMMPS, and an anneal on PET-MAD-S 1.6, 6 runs (97 to 103 atoms): 663 to 1,206 s each on 4 vCPUs (AMD EPYC, Intel Xeon).", "r²SCAN+rVV10 relaxation in VASP, 6 runs (97 to 103 atoms): 473 to 1,652 s each on 16 vCPUs (AMD EPYC, Intel Xeon).", "r²SCAN response to a field in VASP (97 atoms): 2,195 s on 16 vCPUs (AMD EPYC).", "r²SCAN+rVV10 force constants in VASP (97 atoms): 435 s on 16 vCPUs (AMD EPYC).", "r²SCAN+rVV10 elastic constants in VASP, 6 runs (97 to 103 atoms): 572 to 1,318 s each on 16 vCPUs (AMD EPYC, Intel Xeon).", "HSE06 levels in VASP, 4 runs (97 to 103 atoms): 154 to 352 s each on 16 vCPUs (AMD EPYC, Intel Xeon).", "r²SCAN optical spectrum in VASP, 4 runs (97 to 103 atoms): 386 to 902 s each on 16 vCPUs (AMD EPYC, Intel Xeon).", "r²SCAN response to a field in VASP, with no result, 3 runs: 59 to 126 s each on 16 vCPUs (AMD EPYC, Intel Xeon)."]}